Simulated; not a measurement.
{"formula": "CsLiTlBr3", "space_group": "P2_1/m", "property": "band gap", "method": {"name": "HSE06, without phonons or spin–orbit coupling, but for the values that name the coupling", "program": "dft", "known_error": "In our tests on ten halides of Tl or Pb, HSE06 without spin–orbit coupling missed the measured gap by 0.3 eV on average, either way."}, "notes": ["HSE06's band edges were sought on its k-mesh, at points where the ground state's bands lie at or near their edges, and where its own levels pointed to a narrower gap. So a place that symmetry doesn't fix is usually taken from those bands, and is only rough.", "The change that spin–orbit coupling makes to the gap is from HSE06 made self-consistent with it.", "In our tests on five halides of Tl or Pb, HSE06's gap with the coupling was 0.4 to 1.0 eV narrower than the measured one.", "Coordinates of k are in the reciprocal axes of the conventional cell."], "values": {"band_gap_eV": 4.41, "gap_type": "indirect", "valence_top_at": "near k = (0, 0.17, 0)", "conduction_bottom_at": "zone-boundary point k = (0.5, 0, −0.5)", "least_direct_gap_eV": 4.44, "least_direct_gap_at": "zone-boundary point k = (0.5, 0, −0.5)", "band_gap_with_spin_orbit_eV": 4.19, "gap_type_with_spin_orbit": "indirect, but nearly direct", "least_direct_gap_with_spin_orbit_eV": 4.21}, "structure": {"cell": {"a": 10.081, "b": 4.481, "c": 10.356, "beta": 100.14}, "sites": [["Cs", "2e", 0.2078, 0.25, 0.166], ["Li", "2e", 0.6008, 0.25, 0.0886], ["Tl", "2e", 0.1644, 0.25, 0.6417], ["Br", "2e", 0.4964, 0.25, 0.8447], ["Br", "2e", 0.8477, 0.25, 0.1155], ["Br", "2e", 0.8504, 0.25, 0.5861]], "relaxed_in": "r²SCAN+rVV10", "starting_structure": "a calculated one from the Alexandria database"}, "ground_state": {"method": "r²SCAN+rVV10", "program": "dft", "energy_above_hull_meV_per_atom": 48, "band_gap_eV": 3.9, "band_gap_with_spin_orbit_eV": 3.67, "magnetic_order": "none"}, "run_times": {"this_property": ["HSE06 single point with band energies, 2 runs (12 atoms, 12 k-points): 13 s (bands at 6 k-points) and 15 s (bands at 2 k-points) on 16 vCPUs (Intel Xeon).", "HSE06+SOC single point with band energies (12 atoms, 12 k-points, bands at 2 k-points): 1.9 min on 16 vCPUs (Intel Xeon).", "Together these used 37 vCPU-minutes."]}}